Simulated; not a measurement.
{"formula": "CaCuF4", "space_group": "I4/mcm", "property": "effective masses", "method": {"name": "r²SCAN without spin–orbit coupling or phonons, as the bare bands' conductivity masses, averaged over each edge's carriers at 300 K", "program": "The DFT code and BoltzTraP2 26.3.1"}, "notes": ["A carrier's mass is the harmonic mean over directions.", "The distance to the next band is the least at one k-point, among the states within 0.1 eV of the edge.", "The moments are held in their order, which a real crystal may have lost at 300 K. Another order, even of nearly the same energy, can halve or double a heavy mass.", "Values are capped at 50 mₑ. A heavier mass is only rough, and the interpolation's noise can make it far too light.", "The remaining notes are on the crystal's structure and ground state.", "r²SCAN can choose the wrong magnetic order, or give one to a crystal that really has none."], "caution": "Some of these results are doubtful; see the notes after them.", "values": {"electron_mass_mₑ": "over 50", "electron_masses_by_direction_mₑ": {"in the ab plane": "over 50", "along c": "over 50"}, "electron_density_of_states_mass_mₑ": 38, "effective_density_of_conduction_states_at_300_K_per_cm3": 5.9e+21, "distance_to_the_next_conduction_band_of_its_spin_eV": 0.0, "hole_mass_mₑ": 33, "hole_masses_by_direction_mₑ": {"in the ab plane": 23, "along c": "over 50"}, "hole_density_of_states_mass_mₑ": 16, "effective_density_of_valence_states_at_300_K_per_cm3": 1.7e+21, "distance_to_the_next_valence_band_of_its_spin_eV": 0.0}, "structure": {"cell": {"a": 5.388, "c": 10.294}, "sites": [["Ca", "4a", 0, 0, 0.25], ["Cu", "4d", 0, 0.5, 0], ["F", "16l", 0.1787, 0.6787, 0.1278]], "relaxed_in": "r²SCAN", "starting_structure": "a measured one from the Crystallography Open Database"}, "ground_state": {"method": "r²SCAN", "program": "dft", "energy_above_hull_meV_per_atom": 0, "magnetic_order": "antiferromagnetic"}, "notes_on_the_results": {"notes": ["Electrons: 130 mₑ in the ab plane and 140 along c, with a harmonic mean of 130. Their density-of-states mass, with all bands and valleys, is 38.3 mₑ. Two bands of one spin meet at the edge.", "Holes: 22.6 mₑ in the ab plane and 990 along c, with a harmonic mean of 33.5. Their density-of-states mass, with all bands and valleys, is 16.3 mₑ. At the edge's own wavevector, the next band of its spin lies 0.10 eV lower. Among the states within 0.1 eV of the edge, that vertical distance falls to zero.", "The gap of these bands, 2.34 eV, is well under HSE06's, 5.62, but HSE06 can overstate the gaps of such compounds, so either may be the nearer.", "The magnetic cell is twice as large as the crystal's primitive cell. That folds the bands, so the next band can be the same one, brought from another wavevector.", "The remaining notes are on the crystal's structure and ground state.", "Without a U, the gap in r²SCAN of a compound with moments on an open d shell can be several times too narrow."], "on_the_method": {"known_error": "We have no test on magnets or on bands as narrow as its electrons' and holes', whose masses depend strongly on the functional, and whose real carriers often hop as small polarons."}}, "run_times": {"this_property": ["r²SCAN single point with band energies, 5 runs (24 atoms, 128 k-points, spin-polarised): from 11 s (bands at 1 k-point) to 51 s (bands at 320 k-points) on 16 vCPUs (AMD EPYC), summing to 2.4 min.", "BoltzTraP2, band interpolation and Boltzmann transport (24 atoms, 12 bands, 34 irreducible k-points): 4 s on 4 vCPUs (AMD EPYC).", "Together these used 39 vCPU-minutes."]}}